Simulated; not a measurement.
{"formula": "Ba3ScIr2O9", "space_group": "P-3m1", "property": "Bader charges", "method": {"name": "r²SCAN, with Bader's analysis of the density", "program": "our DFT code", "known_error": "In our tests on over 100 crystals, our DFT code's and VASP's mean charges of an element differed by 0.01 e in the median, and by about 0.3 e at most, in perchlorates, where our DFT code's match a calculation with all the electrons."}, "notes": ["Sites are numbered by element in the order of the structure's list, and are given only where an element's atoms differ by 0.05 e or more.", "A Bader charge is not an oxidation state: in a salt it's usually smaller, and in an alloy it also counts how the atoms share the space.", "Our own script averages the atoms' charges, and gives any maximum of the density on a bond between two like atoms of a non-metal or metalloid to those atoms.", "Electrons between the atoms, as in an electride, count as an atom's unless the density has a maximum there.", "The values leave out spin–orbit coupling.", "The remaining notes are on the crystal's structure and ground state.", "Without a U, r²SCAN can turn an insulating oxide or halide with moments into a metal.", "The magnetic orders were compared without spin–orbit coupling, which is strong on Ir, and can change which is lowest.", "r²SCAN can give a metal moments that are too large, or that the real one lacks, and can choose the wrong order."], "caution": "The crystal's structure or ground state is in some doubt; see the notes after the results.", "values": {"mean_charges_e": {"Ba": 1.59, "Sc": 2.07, "Ir": 1.9, "O": -1.18}, "charges_of_unlike_sites_e": {"O1": -1.12, "O2": -1.21}, "mean_basin_volumes_Å3": {"Ba": 20.9, "Sc": 8.2, "Ir": 11.4, "O": 11.8}}, "structure": {"cell": {"a": 5.736, "c": 7.021}, "sites": [["Ba", "1a", 0, 0, 0], ["Ba", "2d", "1/3", "2/3", 0.3333], ["Sc", "1b", 0, 0, 0.5], ["Ir", "2d", "1/3", "2/3", 0.8358], ["O", "3e", 0.5, 0, 0], ["O", "6i", 0.1721, 0.8279, 0.6727]], "relaxed_in": "r²SCAN", "starting_structure": "a calculated one from the Alexandria database"}, "ground_state": {"method": "r²SCAN", "program": "our DFT code", "energy_above_hull_meV_per_atom": 19, "magnetic_order": "ferromagnetic"}, "notes_on_the_results": {"notes": ["The remaining notes are on the crystal's structure and ground state.", "The Ir ions lie on a symmetry axis and, by a rough count from the net moment, may have their d level partly filled, and no run started from a Jahn–Teller distortion that alternates from ion to ion. So r²SCAN could have missed a gap that needs such a distortion, or an order of the orbitals or charges.", "Spin–orbit coupling takes the ground state's density of states at the Fermi level from 0.22 to 0.29 per eV per atom."]}, "run_times": {"this_property": ["Our DFT code, r²SCAN single point with Bader charges (15 atoms, 576 k-points, spin-polarised): 27 s on 16 vCPUs (AMD EPYC)."]}}